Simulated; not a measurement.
{"formula": "KFe2O4(O2)", "space_group": "P-1", "property": "magnetic ground state among collinear orders", "method": {"name": "r²SCAN+U (U = 2.5 eV on Fe)", "program": "dft", "known_error": "On oxides and halides with a U in our tests, it told rightly whether a magnet has a net moment or is an antiferromagnet in 158 of 184, missed measured ordered moments by 0.3 μB on average, and gave an order to 10 of 11 that really have none. Its competing phases and elements may have used any of our builds. Put on one zero, their energies agreed within 0.13 meV per atom in nine of ten, but about one magnetic run in fifty ended in another state."}, "notes": ["The moments are spins alone, and a site's is that within a sphere whose radius is about 0.4 of its atom's shortest bond.", "A label such as Fe1 counts that element's sites, in the structure's order.", "In our tests on oxides, the gap in r²SCAN with a U missed measured ones by 0.5 eV on average, and was about as often too wide as too narrow."], "caution": "Some of these results are doubtful; see the notes after them.", "values": {"magnetic_order": "antiferromagnetic", "kind_of_order_is_decided_in_this_method": false, "net_moment_μB_per_formula_unit": 0.0, "site_moments_μB": {"Fe1": [3.16, -3.16], "Fe2": [3.07, -3.07], "O1": [0.51, -0.51], "O3": [0.13, -0.13], "O4": [0.11, -0.11], "O5": [0.08, -0.08]}, "list_of_orders": [{"order": "the ground state's order (spins opposed in all of the Fe2–Fe2 pairs at 2.74 Å, all of the Fe1–Fe1 pairs at 2.79 Å, none of the Fe1–Fe2 pairs at 3.29 Å, all at 3.50 Å and none at 3.58 Å)", "energy_meV_per_magnetic_atom": -94}, {"order": "spins opposed in all of the Fe2–Fe2 pairs at 2.74 Å, all of the Fe1–Fe1 pairs at 2.79 Å, none of the Fe1–Fe2 pairs at 3.29 Å, all at 3.50 Å and all at 3.58 Å", "energy_meV_per_magnetic_atom": -93}, {"order": "spins opposed in all of the Fe2–Fe2 pairs at 2.74 Å, all of the Fe1–Fe1 pairs at 2.79 Å, all of the Fe1–Fe2 pairs at 3.29 Å, all at 3.50 Å and none at 3.58 Å", "energy_meV_per_magnetic_atom": -76}, {"order": "parallel spins", "energy_meV_per_magnetic_atom": 0}]}, "structure": {"cell": {"a": 5.939, "b": 6.006, "c": 7.163, "alpha": 69.78, "beta": 75.21, "gamma": 71.77}, "sites": [["K", "2i", 0.2021, 0.1661, 0.3886], ["Fe", "2i", 0.2291, 0.9042, 0.908], ["Fe", "2i", 0.4135, 0.4476, 0.7032], ["O", "2i", 0.0075, 0.4577, 0.9317], ["O", "2i", 0.0741, 0.9502, 0.1524], ["O", "2i", 0.2867, 0.5238, 0.4852], ["O", "2i", 0.3104, 0.7752, 0.7005], ["O", "2i", 0.4157, 0.1312, 0.7984], ["O", "2i", 0.4928, 0.6074, 0.0275]], "relaxed_in": "r²SCAN+U (U = 2.5 eV on Fe)", "starting_structure": "a guess, made by putting other elements into another crystal's structure, and relaxing or resizing it with learned potentials"}, "ground_state": {"method": "r²SCAN+U", "program": "dft", "energy_above_hull_meV_per_atom": 171}, "notes_on_the_results": {"notes": ["A second start reached a lower form with another magnetic state, so the kind of order isn't decided.", "By their coarse meshes of k-points, the list's energies can be several meV off.", "Started from a learned potential's guess instead, DFT relaxes the crystal into another form, with space group P-1 and 15.67 Å³ per atom, which is 9 meV per atom lower, and which the energy above the hull doesn't count. That form is ferrimagnetic, with moments of up to 3.66 μB within atomic spheres.", "The crystal holds O₂ or O₃ units that are hardly reduced. They gain from oxygen's fitted energy without having reacted, so it looks more stable than it is.", "Spins are opposed in all of the Fe2–Fe2 pairs at 2.75 Å and in all of the Fe1–Fe1 pairs at 2.78 Å. The spins form (011) layers 1.7 to 3.3 Å apart, two up and two down. The pairs that O bridges at over 140° are Fe–O–Fe at 3.48 Å (146°), all opposed.", "This is the lowest state found from 40 collinear starts. The list's distances and energies, per Fe, are from rougher runs with fewer k-points, on the structure relaxed from parallel spins. With the two compared states relaxed and with the full k-points, this state lies 107 meV per Fe below parallel spins. The list leaves out further states, from −70 up.", "The electrons with a U may settle in several states, and this is the lowest that a search found in this cell."]}}